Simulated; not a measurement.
{"material": "amorphous Ge₃₅Sb₃₅Se₃₀", "family": "selector and phase-change alloys", "design": {"base": "Se", "second": "Ge", "second_percent": 35, "third": "Sb", "third_percent": 35, "fourth": null, "fourth_percent": 0}, "nominal_atomic_percent": {"Ge": 35.0, "Sb": 35.0, "Se": 30.0}, "method": "One cell of this glass, which learned potentials quenched from the melt and DFT then relaxed. One cell's values scatter about the glass's. The melts were cooled under a load, which was chosen to bring six trial glasses near their measured densities. So fast a quench leaves more disorder than a real glass has, and the composition may really crystallise or unmix. The cells were relaxed in r²SCAN+rVV10 at one k-point, without spin, first by VASP and then more tightly by our DFT code, which moved this cell's atoms by up to 0.63 Å. The density, the neighbours, the spectrum and HSE06's levels are our DFT code's, of the cells as it left them. The moduli, the formation energy and any dielectric constant are VASP's, of the cells as VASP had left them. A cell counts as relaxed if no force is over 0.15 eV/Å. A learned potential proposes how the ions follow a strain or a field, and directions in which it slides are pinned. That can leave one cell's modulus a fifth too high. The moduli are Voigt's averages, an upper bound. Neighbours are counted within 0.4 Å of the sum of their covalent radii but not across four-membered rings, and their means are over the atoms. The mean bond length averages each kind of bond's median. The formation energy is from the elements' crystals and molecules, whose runs had their own cutoff and k-meshes, with no correction. The electrons' responses are plain r²SCAN's. The spectrum is our DFT code's, of independent electrons on a 2×2×2 mesh, with the empty bands raised by HSE06's shift. Tauc's line is fitted where α is 100,000 to 400,000 per cm. The index is at 1550 nm, from that spectrum alone. The index leaves out the defects' absorption, below the Tauc gap or under 0.25 eV in r²SCAN. A nearly gapless cell's index can be a fifth from the others'. In plain r²SCAN this cell's gap is 0.33 eV at Γ, but 0.01 eV on the spectrum's mesh, so a gap at Γ overstates its band gap.", "check_against_measurements": {"summary": "Against measurements on chalcogenide films and glasses, this method's mean error, and its root-mean-square error in a change, were: density 3% low and 4% (32 cases, and 1 with no value); Young's modulus 14% low and 20% (32 cases); index 7% high and 11% (18 cases); dielectric constant κ 4% high and 24% (8 cases, and 2 with no value); Tauc gap 22% low and 29% (27 cases). Over amorphous materials of all sorts, they were 1% high and 2% for 50 bond lengths, and 1% high and 13% for 53 coordination numbers. Between like materials the Tauc gap did no better than predicting no change. There were too few cases to judge dielectric constant κ. No formation energy or thermal conductivity was compared. The check didn't have our DFT code's relaxation, spectra and levels, so the errors with those are untested.", "properties": {"density": {"bar": "met", "least_change_taken_as_resolved": "10%"}, "Young's modulus": {"bar": "missed, with an error in a change of 20%, against a bar of 13% and 44% for predicting no change", "least_change_taken_as_resolved": "22%"}, "refractive index": {"bar": "missed, with an error in a change of 11%, against a bar of 3.5% and 22% for predicting no change", "least_change_taken_as_resolved": "13%"}, "mean bond length": {"bar": "missed, with an error in a change of 2.7% among films, against a bar of 2% and 22% for predicting no change", "least_change_taken_as_resolved": "4%"}, "mean coordination number": {"bar": "missed, with an error in a change of 13% (15% among films), against a bar of 10% and 69% for predicting no change", "least_change_taken_as_resolved": "17%"}}, "failed": {"Tauc gap, between like materials": "an error in a change of 29%, against a bar of 9% and 24% for predicting no change"}}, "atoms_in_the_cell": {"Ge": 36, "Sb": 36, "Se": 31}, "density_g_per_cm3": 5.459, "youngs_modulus_gpa": null, "mean_coordination": 3.087, "mean_bond_length_angstrom": 2.624, "formation_energy_ev_per_atom": 0.01, "refractive_index": 4.891, "bulk_modulus_gpa": null, "shear_modulus_gpa": null, "hse06_gap_between_levels_at_gamma_ev": 0.449, "failures": ["It gave no response to a field. As VASP had left it, its gap in r²SCAN is under 0.25 eV, which is too narrow for a finite field."], "structure_from_the_learned_potential": {"cubic_cell_side_angstrom": 14.165, "positions_angstrom": {"Ge": [[11.143, 5.6, 7.395], [13.791, 12.177, 10.589], [8.73, 13.931, 8.67], [5.506, 1.128, 12.373], [13.099, 4.8, 1.688], [0.798, 10.391, 14.001], [8.154, 0.301, 4.445], [2.455, 3.213, 12.998], [4.743, 4.168, 14.052], [1.563, 6.111, 11.412], [0.14, 11.182, 3.749], [10.13, 9.618, 2.244], [2.547, 5.213, 6.48], [5.376, 7.413, 1.797], [11.1, 13.382, 8.65], [13.264, 8.733, 0.534], [13.21, 11.374, 5.952], [6.664, 4.415, 2.891], [0.258, 12.783, 0.268], [10.588, 3.683, 13.715], [8.5, 7.869, 9.133], [13.008, 12.705, 2.319], [10.656, 11.984, 2.59], [5.226, 7.702, 7.062], [4.122, 14.09, 4.991], [10.491, 1.994, 6.465], [13.412, 9.04, 2.956], [2.386, 0.02, 0.609], [1.528, 13.729, 7.781], [3.215, 2.771, 6.63], [2.098, 8.627, 5.323], [6.047, 13.169, 3.777], [13.828, 6.357, 14.07], [8.875, 10.191, 9.837], [9.892, 12.737, 4.839], [7.735, 7.929, 6.778]], "Sb": [[9.022, 5.992, 5.428], [8.282, 3.385, 11.074], [9.054, 0.466, 11.286], [6.311, 10.538, 4.159], [9.005, 2.494, 2.921], [6.182, 1.794, 0.678], [11.986, 13.834, 6.183], [13.542, 5.61, 4.198], [0.04, 8.34, 8.187], [7.949, 7.066, 13.031], [11.583, 9.354, 6.762], [0.091, 3.442, 9.329], [8.613, 10.538, 6.041], [14.049, 5.607, 7.447], [4.911, 13.408, 1.282], [11.805, 0.994, 10.512], [13.597, 2.17, 1.221], [5.109, 9.727, 9.999], [5.026, 10.963, 13.843], [9.973, 11.897, 12.732], [2.659, 7.98, 9.797], [3.756, 11.922, 11.337], [3.006, 9.48, 1.13], [0.749, 1.682, 6.296], [11.433, 10.891, 9.482], [11.246, 7.993, 4.018], [12.639, 8.189, 10.626], [2.842, 10.79, 3.723], [1.59, 0.038, 4.043], [2.175, 2.191, 2.161], [7.572, 10.019, 1.608], [8.622, 12.724, 1.014], [13.136, 5.436, 11.584], [7.257, 11.715, 8.373], [7.856, 1.621, 6.84], [4.177, 13.466, 7.626]], "Se": [[1.064, 7.478, 3.258], [0.959, 0.055, 10.029], [0.793, 11.415, 7.59], [12.751, 0.606, 3.437], [2.069, 6.395, 13.735], [10.572, 6.662, 9.591], [10.795, 5.278, 1.409], [4.252, 5.141, 2.136], [10.262, 1.572, 0.835], [11.271, 3.273, 8.384], [6.92, 4.454, 5.395], [5.44, 7.265, 13.44], [7.118, 6.562, 10.572], [4.189, 9.837, 7.482], [4.655, 2.255, 4.785], [12.836, 13.303, 12.654], [8.093, 4.262, 13.532], [7.687, 6.575, 2.304], [1.525, 4.207, 4.352], [4.389, 1.723, 8.432], [10.986, 3.348, 4.559], [3.042, 0.807, 12.456], [10.985, 9.252, 14.135], [4.013, 6.921, 5.102], [8.01, 10.239, 12.06], [2.573, 4.039, 10.608], [4.221, 6.187, 8.683], [5.761, 3.053, 10.946], [0.095, 2.834, 12.836], [6.07, 13.301, 11.197], [0.978, 10.198, 11.596]]}}, "structure_relaxed_by_dft": {"cubic_cell_side_angstrom": 14.217, "positions_angstrom": {"Ge": [[11.276, 5.655, 7.342], [14.085, 12.072, 10.249], [8.839, 14.0, 8.821], [5.446, 0.857, 12.554], [13.109, 4.87, 1.591], [0.623, 10.56, 14.039], [8.222, 0.145, 4.823], [2.475, 3.239, 12.98], [4.933, 3.87, 14.198], [1.658, 6.143, 11.501], [0.055, 11.308, 3.634], [10.12, 9.668, 2.514], [2.611, 5.34, 6.189], [5.335, 7.349, 1.722], [11.231, 13.456, 8.784], [13.247, 8.799, 0.546], [13.508, 11.678, 5.959], [6.928, 4.587, 3.071], [0.025, 13.007, 0.108], [10.61, 3.649, 13.792], [8.482, 7.868, 9.22], [12.894, 12.881, 2.266], [10.594, 12.068, 2.767], [5.27, 7.811, 7.053], [4.277, 14.163, 4.963], [10.524, 2.08, 6.331], [13.317, 9.147, 2.972], [2.249, 0.019, 0.383], [1.728, 14.045, 7.69], [3.393, 2.96, 6.29], [2.001, 8.773, 5.361], [6.263, 13.14, 3.834], [13.819, 6.427, 14.015], [8.865, 10.198, 9.972], [10.102, 12.813, 5.102], [7.786, 7.968, 6.85]], "Sb": [[9.103, 6.023, 5.553], [8.288, 3.134, 11.114], [9.121, 0.354, 11.489], [6.358, 10.558, 4.488], [8.673, 2.116, 2.824], [5.987, 1.328, 0.856], [12.24, 14.059, 6.371], [13.487, 5.591, 4.149], [14.151, 8.593, 8.303], [7.916, 6.872, 13.052], [11.821, 9.727, 6.862], [0.343, 3.635, 9.108], [8.646, 10.591, 6.253], [0.048, 5.909, 7.293], [4.426, 13.163, 1.548], [11.894, 0.958, 10.764], [13.591, 2.202, 1.15], [5.053, 9.594, 10.257], [4.889, 10.943, 13.956], [9.965, 11.607, 13.182], [2.709, 7.967, 9.782], [3.68, 11.833, 11.467], [2.775, 9.496, 1.073], [0.928, 1.864, 6.1], [11.444, 10.929, 9.661], [11.26, 8.024, 4.223], [12.503, 8.045, 10.602], [2.697, 10.839, 3.637], [1.698, 0.083, 3.967], [2.137, 2.158, 1.982], [7.545, 9.934, 1.927], [8.438, 12.662, 1.242], [13.293, 5.369, 11.463], [7.304, 11.826, 8.523], [7.962, 1.676, 7.068], [4.389, 13.927, 7.693]], "Se": [[0.898, 7.562, 3.386], [0.877, 0.103, 9.884], [1.385, 11.717, 7.162], [12.725, 0.683, 3.471], [2.036, 6.351, 13.867], [10.517, 6.553, 9.585], [10.784, 5.334, 1.358], [4.578, 4.912, 2.251], [10.296, 1.526, 0.819], [11.506, 3.364, 8.207], [6.832, 4.754, 5.537], [5.396, 7.079, 13.427], [7.108, 6.47, 10.567], [4.408, 9.975, 7.689], [4.91, 2.23, 4.559], [12.842, 13.078, 12.272], [8.107, 4.118, 13.553], [7.747, 6.742, 2.195], [1.582, 4.411, 4.096], [4.439, 2.22, 8.271], [10.519, 3.429, 4.301], [2.989, 0.828, 12.34], [10.856, 9.172, 0.167], [3.999, 7.201, 5.041], [8.041, 10.127, 12.247], [2.668, 4.105, 10.605], [4.302, 6.229, 8.592], [5.778, 2.715, 11.082], [0.076, 2.856, 12.837], [6.102, 13.089, 11.484], [1.049, 10.226, 11.676]]}}, "structure_as_vasp_had_left_it": {"cubic_cell_side_angstrom": 14.226, "positions_angstrom": {"Ge": [[11.195, 5.59, 7.41], [14.083, 12.076, 10.275], [8.858, 13.99, 8.789], [5.44, 0.926, 12.532], [13.136, 4.914, 1.601], [0.692, 10.529, 14.037], [8.286, 0.418, 4.658], [2.445, 3.216, 13.015], [4.802, 3.983, 14.167], [1.638, 6.139, 11.5], [0.077, 11.314, 3.611], [10.148, 9.719, 2.448], [2.577, 5.326, 6.33], [5.318, 7.373, 1.731], [11.234, 13.377, 8.795], [13.256, 8.813, 0.51], [13.496, 11.592, 5.939], [6.686, 4.361, 2.85], [0.096, 12.975, 0.119], [10.62, 3.538, 13.862], [8.435, 7.821, 9.232], [12.91, 12.866, 2.23], [10.555, 12.141, 2.7], [5.265, 7.743, 7.083], [4.229, 14.177, 4.917], [10.689, 2.111, 6.488], [13.371, 9.143, 2.937], [2.276, 0.073, 0.5], [1.709, 13.997, 7.7], [3.348, 2.931, 6.39], [2.057, 8.771, 5.367], [6.29, 13.268, 3.841], [13.792, 6.449, 14.001], [8.836, 10.158, 9.958], [9.985, 12.879, 5.006], [7.745, 8.008, 6.861]], "Sb": [[9.021, 6.045, 5.601], [8.298, 3.2, 11.105], [9.12, 0.375, 11.443], [6.416, 10.64, 4.397], [9.06, 2.551, 3.02], [6.083, 1.46, 0.791], [12.129, 13.921, 6.317], [13.516, 5.673, 4.157], [14.164, 8.534, 8.323], [7.89, 6.867, 13.151], [11.795, 9.67, 6.897], [0.398, 3.576, 9.144], [8.741, 10.669, 6.173], [14.2, 5.85, 7.334], [4.58, 13.266, 1.489], [11.921, 0.927, 10.737], [13.619, 2.259, 1.176], [5.08, 9.612, 10.229], [4.938, 10.983, 13.931], [9.925, 11.751, 13.067], [2.684, 7.996, 9.802], [3.689, 11.863, 11.446], [2.86, 9.511, 1.09], [0.883, 1.837, 6.166], [11.42, 10.882, 9.764], [11.284, 8.115, 4.235], [12.476, 8.012, 10.62], [2.757, 10.878, 3.659], [1.596, 0.089, 3.967], [2.145, 2.254, 2.073], [7.565, 9.944, 1.836], [8.387, 12.691, 1.15], [13.293, 5.315, 11.473], [7.318, 11.814, 8.465], [8.084, 1.78, 7.056], [4.38, 13.816, 7.647]], "Se": [[0.977, 7.584, 3.344], [0.919, 0.084, 9.914], [1.307, 11.664, 7.212], [12.825, 0.651, 3.488], [1.998, 6.391, 13.858], [10.473, 6.515, 9.652], [10.776, 5.233, 1.427], [4.245, 5.066, 2.111], [10.21, 1.436, 0.967], [11.582, 3.288, 8.406], [6.938, 4.496, 5.393], [5.369, 7.18, 13.435], [7.062, 6.461, 10.62], [4.409, 9.935, 7.658], [4.767, 2.281, 4.561], [12.881, 13.075, 12.317], [8.121, 4.1, 13.571], [7.674, 6.553, 2.125], [1.507, 4.349, 4.229], [4.55, 2.086, 8.255], [11.094, 3.466, 4.565], [2.974, 0.821, 12.402], [10.893, 9.243, 0.114], [4.0, 7.108, 5.077], [8.016, 10.19, 12.23], [2.701, 4.098, 10.66], [4.223, 6.197, 8.62], [5.787, 2.788, 11.055], [0.042, 2.83, 12.848], [6.069, 13.175, 11.402], [1.061, 10.198, 11.667]]}}, "notes_on_the_results": {"why_null": "Values of youngs_modulus_gpa, bulk_modulus_gpa and shear_modulus_gpa that aren't known to be sound are left out."}, "run_times": ["melt and quench on a learned NEP in LAMMPS, and an anneal on PET-MAD-S 1.6, 6 runs (97 to 103 atoms): 729 to 1,339 s each on 4 vCPUs (AMD EPYC, Intel Xeon).", "r²SCAN+rVV10 relaxation in our DFT code, 6 runs (97 to 103 atoms): 86 to 155 s each on 8 vCPUs (AMD EPYC).", "r²SCAN optical spectrum and HSE06 levels in our DFT code, 6 runs (97 to 103 atoms): 116 to 159 s each on 16 vCPUs (AMD EPYC)."]}